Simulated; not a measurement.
{"fragment": "Al(N(CH3)2)3", "formula": "AlC6H18N3", "covered_by": "(Cp)*, 6 in the cell, or 3.3 a nm²", "abbreviations": {"Cp": "cyclopentadienyl, C5H5"}, "face": "θ-CuAl₂(001)", "about": "Part of a network of reactions for the thermal atomic layer deposition of CuAl2 on itself. The slab was cut from the crystal at rev-vdW-DF2's lattice (a = 6.044, c = 4.870 Å), and is 7.1 Å thick, with its lowest 55% of atoms held and Al outermost. In rev-vdW-DF2 it had the lowest surface energy of 29 endings of 9 low-index faces that aren't polar, each in its smallest cell, at chemical potentials midway between those of the film's equilibria with its two neighbouring solids. In rev-vdW-DF2's tests of this slab with Cl, CO and an adatom, a finer k-mesh than the energies' moved an energy of adsorption by up to 0.07 eV (5.8%), a wider cell (where the site was the same) by 0.02 eV (1.8%), and more held layers by 0.10 eV (8.0%), where the percentages are of those energies' mean size. The film is taken to be this form of the crystal, though it may grow in another, or be amorphous.", "method": "Plane-wave PAW DFT in our DFT code. rev-vdW-DF2 made the structures and vibrations, from starts that learned potentials proposed, and r²SCAN+rVV10, optB88-vdW and RPBE are single points on those structures. optB88-vdW is close kin to rev-vdW-DF2, so their agreement shows little. RPBE has no dispersion, so it binds large fragments too weakly, to the slab and to each other. A star marks what is adsorbed. Energies are electronic, with no zero-point energy unless they say so. PET-MAD ran with D3 dispersion. The slab is Al80Cu30, with its lowest 60 atoms held, in a cell of 1.83 nm² by 27.5 Å, with a dipole correction. Its k-mesh is 2×2 shifted for structures and 3×3 for energies, which are extrapolated from a Gaussian smearing of 0.2 eV. Each energy had a search for lower electronic states. rev-vdW-DF2's also tested for a magnet, and the other methods have spin only where it found one. In a bond or a structure the slab's atoms are marked (s) and the layer's (l), and z is from the slab's highest atom under the layer alone. Atoms count as bonded within 1.22 times the sum of their covalent radii plus 0.1 Å, and hollows of different stacking aren't told apart. Wavenumbers are with the slab held still, so by the reduced mass the stretch of a bond to one of its atoms is too low, by up to about half where that atom is much the lighter. The layer is held still too, so the stretch of a heavy atom's bond to one of its light atoms can be several times too low. The layer's copies are spectators, and whatever the equation names is added to them. Every structure has that same count, which stay whole on the slab but are arranged anew, and its energy is taken against the layer alone, as its own search arranged it, which needn't be the lowest way. What is added can squeeze the spectators into the rest of a small cell, which can cost more than on a wide face at this coverage. Only a metal atom that is added, bare or in a complex, may bond to spectators, and not if one of its ligands is their like. Any other bond to one counts as another species, and so as another step. Whether such a layer would form, or last at a process's temperature, isn't tested here.", "the_layer_alone_in_rev-vdW-DF2": {"copies_by_their_bonds": {"C to 1 Al (×3)": 3, "C to 1 Al": 2, "C to 1 Al (×2)": 1}}, "known_errors": ["Against 9 binding energies of H, O and small molecules on Ru, Rh and Ir, derived from measurements, the mean absolute error was 0.33 eV (29% of the mean size) in rev-vdW-DF2, 0.49 (43%) in r²SCAN+rVV10, 0.33 (29%) in optB88-vdW and 0.29 (25%) in RPBE. In rev-vdW-DF2, all of them were too strong. RPBE's error is mostly that of NH₃ and two alkanes, which it binds too weakly or not at all. In rev-vdW-DF2, 7 differences between them of over 0.2 eV (0.61 on average) were 25% off, and 100% had the right sign. So rev-vdW-DF2 missed our pass mark (0.2 eV and 25%, with differences under 50% off and 85% right in sign). Trends between faces are barely tested. No measured case had a halogen, a precursor or a large ligand, or was on Mo or a compound.", "In all 26 whole reactions that were checked against tabulated enthalpies (of metal halides, carbonyls and RuO₄), all four methods put the way from the gaseous precursor to the film too far uphill, by a mean 1.6 to 1.9 eV a molecule (47% to 57% of the mean size). Their spread doesn't show this error, and how it's shared among the steps is unknown.", "That check is of clean faces. Among spectators only two values were checked, water's binding among O on Ru and CO's barrier to burning among O on Rh (with 0.44 of a layer, against the measured 0.5), and the mean absolute error was 0.18 eV (20% of the mean size) in rev-vdW-DF2, 0.33 (37%) in r²SCAN+rVV10, 0.18 (21%) in optB88-vdW and 0.27 (30%) in RPBE. These are too few for a pass.", "A lower arrangement may exist. A fragment that is no step's reactant has seldom had such a start.", "Of 161 random states and tops on covered faces, a search twice as long from another seed found one lower by over 0.1 eV for 29 (18%), by 1.12 eV at most, and only a higher one for 25. It found one for 1 of the 2 that had none.", "In 14 random cases with no spin in the narrower cells, VASP's r²SCAN+rVV10 gave the saddles' heights over their two ends within 0.008 eV of this program's on average (1.0% of their mean size), and 0.04 eV at worst."], "search": "The learned potential PET-MAD relaxed 112 starts, and then 96 changes to the lowest. The starts brought the free molecule down onto the layer or into a hole in it, or took its poses from the clean face, so a lower form may lie behind a barrier. Some were set aside, as a spectator rose out of contact with the slab (32 starts); a spectator broke up (3 starts); one of the slab's atoms left its site (2 starts); two spectators came within bonding distance (2 starts). Another learned potential relaxed the lowest again. DFT relaxed 5 of the proposed structures.", "reaction": "Al(N(CH3)2)3(g) → Al(N(CH3)2)3*", "its_energy_eV": {"covered": {"rev-vdW-DF2": -0.91, "r²SCAN+rVV10": -0.99, "optB88-vdW": -1.18, "RPBE": 0.54, "range": "1.72 eV, 190% of their mean size (0.27 eV without RPBE)", "signs": "differ, but only by RPBE's"}, "clean": {"rev-vdW-DF2": -2.69, "r²SCAN+rVV10": -2.92, "optB88-vdW": -2.8, "RPBE": -1.07}}, "rise_from_the_clean_face_eV": {"rev-vdW-DF2": 1.78, "r²SCAN+rVV10": 1.93, "optB88-vdW": 1.62, "RPBE": 1.61, "range": "0.32 eV, 18% of their mean size (0.31 eV without RPBE)", "signs": "agree"}, "in_rev-vdW-DF2": {"bonded": "it lies clear of the slab", "bonded_on_the_clean_face": "Al to 3 Al; N to 1 Al (×2)", "bonds_to_the_slab_Å": "none, and the nearest contact is 4.25 Å", "own_bonds_Å": {"Al1–N6": 1.81, "C2–N6": 1.45, "N6–C7": 1.44, "Al1–N15": 1.82, "C11–N15": 1.45, "N15–C16": 1.45, "Al1–N24": 1.8, "C20–N24": 1.45, "N24–C25": 1.45}, "bader_charge_e": 0.05, "bader_charges_e": {"Al1": 2.4, "C2": 0.35, "N6": -1.38, "C7": 0.36, "C11": 0.36, "N15": -1.38, "C16": 0.36, "C20": 0.36, "N24": -1.4, "C25": 0.36}, "work_function_eV": {"the_layer_alone": 4.12, "with_it": 4.3}, "wavenumbers_cm-1": "30 39 47 62 64 69 96 103 113 117 126 148 174 188 196 240 252 255 262 262 276 299 305 311 317 393 395 522 655 661 971 974 981 1055 1056 1056 1080 1082 1085 1123 1125 1128 1156 1163 1164 1247 1251 1255 1389 1393 1393 1413 1414 1415 1416 1417 1423 1430 1433 1436 1446 1448 1449 1466 1466 1467 2755 2766 2797 2813 2829 2835 2846 2850 2862 2866 2867 2874 2972 2987 2987 3002 3003 3006", "to_the_nearest_spectators_Å": ["H10–H(l) 2.33", "H28–H(l) 2.42", "Al1–C(l) 2.55"], "structure_Å": "Al1 0.00 0.00 4.89; C2 1.20 -2.52 5.54; H3 0.82 -3.30 6.24; H4 1.85 -3.05 4.80; H5 1.83 -1.83 6.12; N6 0.12 -1.81 4.90; C7 -0.77 -2.71 4.20; H8 -1.21 -3.47 4.88; H9 -1.61 -2.17 3.73; H10 -0.24 -3.28 3.40; C11 1.33 2.13 6.29; H12 2.01 2.13 7.16; H13 1.59 3.03 5.69; H14 0.30 2.26 6.66; N15 1.44 0.90 5.53; C16 2.80 0.68 5.08; H17 2.92 -0.30 4.60; H18 3.52 0.71 5.93; H19 3.15 1.46 4.36; C20 -2.84 0.02 5.42; H21 -2.62 -1.04 5.59; H22 -3.29 0.43 6.35; H23 -3.61 0.10 4.63; N24 -1.63 0.75 5.06; C25 -1.91 2.16 4.86; H26 -2.31 2.63 5.78; H27 -1.00 2.71 4.58; H28 -2.66 2.32 4.06; H(l) -1.62 -5.02 2.68; H(l) -3.52 1.68 1.89; C(l) 0.73 0.11 2.45"}, "notes": ["Al(N(CH3)2)3* is bound differently on the clean face (Al to 3 Al; N to 1 Al (×2)), so the two faces' values are of unlike states."], "run_times": ["a search for a fragment's layers with the learned potential PET-MAD (260 atoms): 10,960 s on 16 vCPUs (AMD EPYC).", "anneals by molecular dynamics, and relaxations with a learned potential, and not DFT (170 atoms): 39 s on one shared H100.", "relaxations with a learned potential, and not DFT, 2 runs (170 to 198 atoms): 2 to 3 s each on one shared H100.", "rev-vdW-DF2 relaxation of a slab in our DFT code, 9 runs (170 to 198 atoms): 213 to 1,080 s each on 16 vCPUs (AMD EPYC, Intel Xeon).", "rev-vdW-DF2 single point on a slab in our DFT code, with a search for lower electronic states, 4 runs (170 to 198 atoms): 78 to 639 s each on 16 vCPUs (AMD EPYC, Intel Xeon).", "a search for a fragment's poses with the learned potential PET-MAD (138 atoms): 2,027 s on 16 vCPUs (AMD EPYC).", "a search for a fragment's poses among spectators with the learned potential PET-MAD (198 atoms): 3,185 s on 16 vCPUs (Intel Xeon).", "r²SCAN+rVV10 single point on a slab in our DFT code, with a search for lower electronic states, 2 runs (170 to 198 atoms): 218 to 442 s each on 16 vCPUs (AMD EPYC, Intel Xeon).", "optB88-vdW single point on a slab in our DFT code, with a search for lower electronic states, 2 runs (170 to 198 atoms): 145 to 185 s each on 16 vCPUs (Intel Xeon).", "RPBE single point on a slab in our DFT code, with a search for lower electronic states, 2 runs (170 to 198 atoms): 87 to 160 s each on 16 vCPUs (AMD EPYC, Intel Xeon).", "rev-vdW-DF2 force constants of an adsorbate by finite differences in our DFT code, 5 runs (198 atoms): 905 to 1,789 s each on 16 vCPUs (AMD EPYC, Intel Xeon)."]}